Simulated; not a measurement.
{"formula": "NbAsO4", "space_group": "P-1", "property": "band gap", "method": {"name": "HSE06, without phonons or spin–orbit coupling, but for the values that name the coupling", "program": "dft", "known_error": "In our tests on 25 oxides of early transition metals to which it gave 2 to 4 eV, HSE06 missed the measured gap, mostly an edge of absorption, by 0.4 eV on average, and was usually too wide."}, "notes": ["HSE06's band edges were sought on its k-mesh, at points where the ground state's bands lie at or near their edges, and where its own levels pointed to a narrower gap. So a place that symmetry doesn't fix is usually taken from those bands, and is only rough.", "Coordinates of k are in the reciprocal axes of the conventional cell."], "caution": "The crystal's structure or ground state is in some doubt; see the notes after the results.", "structure": {"cell": {"a": 5.117, "b": 5.119, "c": 6.746, "alpha": 103.34, "beta": 101.06, "gamma": 102.23}, "sites": [["Nb", "2i", 0.1592, 0.2948, 0.435], ["As", "2i", 0.4726, 0.7996, 0.1759], ["O", "2i", 0.0974, 0.5318, 0.6898], ["O", "2i", 0.2003, 0.0206, 0.6316], ["O", "2i", 0.2737, 0.0304, 0.2296], ["O", "2i", 0.43, 0.6036, 0.3658]], "relaxed_in": "r²SCAN+rVV10", "starting_structure": "a calculated one from the Alexandria database"}, "values": {"band_gap_eV": 3.81, "gap_type": "indirect", "valence_top_at": "near k = (−0.28, 0.02, 0.23)", "conduction_bottom_at": "near k = (−0.44, 0.51, 0.35)", "least_direct_gap_eV": 4.06, "least_direct_gap_at": "near k = (0.23, 0.06, −0.32)", "band_gap_with_spin_orbit_eV": 3.8}, "ground_state": {"method": "r²SCAN+rVV10", "program": "dft", "energy_above_hull_meV_per_atom": 40, "band_gap_eV": 2.96, "magnetic_order": "none"}, "notes_on_the_results": {"notes": ["The gap with spin–orbit coupling is HSE06's, less the 0.01 eV that the coupling takes from the gap in r²SCAN on this structure.", "The remaining notes are on the crystal's structure and ground state.", "Another structure of this formula, one built by analogy with a form of BiNbO₄, in space group P-1 too but with its atoms arranged differently, lies 18 meV per atom below the crystal."]}, "run_times": {"this_property": ["HSE06 single point with band energies (12 atoms, 75 k-points, bands at 15 k-points): 18 s on 16 vCPUs (AMD EPYC).", "r²SCAN single point (12 atoms, 72 k-points): 12 s on 4 vCPUs (Intel Xeon).", "r²SCAN single point (12 atoms, 280 k-points): 8 s on 16 vCPUs (AMD EPYC).", "r²SCAN single point with band energies, 2 runs (12 atoms, 72 k-points): 5 s (bands at 82 k-points) and 8 s (bands at 216 k-points) on 16 vCPUs (AMD EPYC).", "r²SCAN single point with band energies (12 atoms, 72 k-points, bands at 45 k-points): 19 s on 4 vCPUs (Intel Xeon).", "r²SCAN+SOC single point with band energies (12 atoms, 72 k-points, with a search for the band edges over many further k-points): 22 s on 16 vCPUs (Intel Xeon).", "Together these used 18 vCPU-minutes.", "Of these, the runs added for a study of the band edges with spin–orbit coupling (methods run: r²SCAN, r²SCAN+SOC) used 14 vCPU-minutes.", "A calculation may also rest on runs that weren't added for it."]}}